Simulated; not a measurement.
{"formula": "RhIr2Pt", "space_group": "Pmm2", "property": "electric field gradients and quadrupole couplings", "method": {"name": "r²SCAN", "program": "dft", "known_error": "These runs use's own PAW data, which differ from the ground state's."}, "notes": ["The gradients are for atoms at rest. Vzz is the tensor's principal value of largest size. A coupling is the size of eQVzz/h, for the isotope's tabulated quadrupole moment Q (Stone, IAEA, INDC(NDS)-0833, 2021). A site's number counts its element's sites in the structure's order.", "Spin–orbit coupling is left out, which can move the gradients at and beside Ir and Pt. In our tests it moved some heavy elements' by next to nothing, and Bi's in Bi₂Se₃ by over half.", "We haven't compared a gradient at Pt with measurement, so the known error doesn't cover it."], "caution": "Some of these results are doubtful; see the notes after them.", "values": {"sites": {"Rh": {"Vzz_1e21_V_per_m2": 0.06, "asymmetry": 0.48}, "Ir1": {"Vzz_1e21_V_per_m2": 2.62, "asymmetry": 0.9, "Vzz_axis": "along b", "isotope": "191Ir", "quadrupole_coupling_size_MHz": 51.7, "highest_NQR_line_MHz": 29.1}, "Ir2": {"Vzz_1e21_V_per_m2": -0.79, "asymmetry": 0.21, "Vzz_axis": "along b", "isotope": "191Ir", "quadrupole_coupling_size_MHz": 15.5, "highest_NQR_line_MHz": 7.81}, "Pt": {"Vzz_1e21_V_per_m2": 2.06, "asymmetry": 0.06}}}, "structure": {"cell": {"a": 2.726, "b": 3.849, "c": 5.463}, "sites": [["Rh", "1a", 0, 0, 0], ["Ir", "1a", 0, 0, 0.4862], ["Ir", "1d", 0.5, 0.5, 0.2477], ["Pt", "1d", 0.5, 0.5, 0.7453]], "relaxed_in": "r²SCAN", "starting_structure": "a calculated one from the Alexandria database"}, "ground_state": {"method": "r²SCAN", "program": "dft", "energy_above_hull_meV_per_atom": 26, "magnetic_order": "none"}, "notes_on_the_results": {"notes": ["At Ir2, a coarser mesh of k-points changes the gradient by 5%.", "By Löwdin's projections in the DFT code, Ir1's d orbitals hold 7.86 electrons, and dxy + dx²−y² − (dxz + dyz)/2 − dz² is +0.03, with z along the axis of Vzz; Ir2's d orbitals hold 7.82 electrons, and dxy + dx²−y² − (dxz + dyz)/2 − dz² is +0.01, with z along the axis of Vzz. These counts move charge from anions to cations, so they compare only between sites with like neighbours, and to about 0.03 electron. A positive imbalance makes Vzz more positive, but uneven p orbitals, which aren't counted, often outweigh it.", "The gradient at Pt is what is left of large parts that cancel.", "The gradient at Ir1 and Ir2 is less sure than the known error says.", "At Rh and Pt, a coarser mesh of k-points may change the gradient by up to a quarter, or by 0.04 × 10²¹ V/m² where it is small.", "Where the asymmetry is near 1, Vzz's sign and axis say little."]}, "run_times": {"this_property": ["r²SCAN single point with electric field gradients (4 atoms, 17,052 k-points): 92 s on 16 vCPUs (Intel Xeon).", "r²SCAN single point with electric field gradients on a coarser k-mesh as a check (4 atoms, 6,776 k-points): 39 s on 4 vCPUs (AMD EPYC).", "r²SCAN single point (4 atoms, 3,564 k-points): 64 s on 4 vCPUs (Intel Xeon).", "Together these used 31 vCPU-minutes."]}}